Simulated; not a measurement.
{"formula": "LaCuO3", "space_group": "R-3c", "property": "magnetic ground state among collinear orders", "method": {"name": "r²SCAN", "program": "dft", "known_error": "On insulators without a U in our tests, it told rightly whether a magnet has a net moment or is an antiferromagnet in 124 of 135, missed measured ordered moments by 0.4 μB on average, and gave an order to 9 of 22 that really have none."}, "notes": ["The moments are spins alone, and a site's is that within a sphere whose radius is about 0.4 of its atom's shortest bond.", "The measured crystal that matches it was made under high pressure, and may be only metastable at normal pressure."], "caution": "Some of these results are doubtful; see the notes after them.", "values": {"magnetic_order": "antiferromagnetic", "kind_of_order_is_decided_in_this_method": true, "net_moment_μB_per_formula_unit": 0.0, "site_moments_μB": {"Cu": [0.71, -0.71]}, "list_of_orders": [{"order": "the ground state's order (spins opposed in all of the Cu–Cu pairs at 3.85 Å)", "energy_meV_per_magnetic_atom": -84}, {"order": "spins opposed in 2/3 of the Cu–Cu pairs at 3.85 Å (0.2 μB on Cu)", "energy_meV_per_magnetic_atom": -5.4}, {"order": "no moments", "energy_meV_per_magnetic_atom": 0}]}, "structure": {"cell": {"a": 5.495, "c": 13.177}, "sites": [["La", "6a", 0, 0, 0.25], ["Cu", "6b", 0, 0, 0], ["O", "18e", 0.4471, 0, 0.25]], "relaxed_in": "r²SCAN", "starting_structure": "a measured one from the Crystallography Open Database"}, "ground_state": {"method": "r²SCAN", "program": "dft", "energy_above_hull_meV_per_atom": 0}, "notes_on_the_results": {"notes": ["By their coarse meshes of k-points, the list's energies can be several meV off.", "Spins are opposed in all of the Cu–Cu pairs at 3.86 Å and in none at 5.42 Å. The spins form alternating (101) layers, 2.2 Å apart. The pairs that O bridges at over 140° are Cu–O–Cu at 3.86 Å (163°), all opposed.", "This is the lowest state found from seven collinear starts. The list's distances and energies, per Cu, are from rougher runs with fewer k-points, on the structure relaxed from parallel spins. With the two compared states relaxed and with the full k-points, this state lies 90 meV per Cu below the state without moments. In the list, the states at −5.4 and 0 are metals.", "Without a U, the gap in r²SCAN of a compound with moments on an open d shell can be several times too narrow."]}}